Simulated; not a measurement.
{"formula": "RbBeCrS3", "space_group": "Cmcm", "property": "magnetic ground state among collinear orders", "method": {"name": "r²SCAN", "program": "dft", "known_error": "On insulators without a U in our tests, it told rightly whether a magnet has a net moment or is an antiferromagnet in 124 of 135, missed measured ordered moments by 0.4 μB on average, and gave an order to 9 of 22 that really have none. Its competing phases and elements may have used any of our builds. Put on one zero, their energies agreed within 0.13 meV per atom in nine of ten, but about one magnetic run in fifty ended in another state."}, "notes": ["The moments are spins alone, and a site's is that within a sphere whose radius is about 0.4 of its atom's shortest bond.", "A label such as S2 counts that element's sites, in the structure's order."], "caution": "Some of these results are doubtful; see the notes after them.", "structure": {"cell": {"a": 3.576, "b": 14.641, "c": 9.413}, "sites": [["Rb", "4c", 0, 0.2587, 0.25], ["Be", "4c", 0, 0.5344, 0.25], ["Cr", "4a", 0, 0, 0], ["S", "4c", 0, 0.9495, 0.25], ["S", "8f", 0, 0.3942, 0.5595]], "relaxed_in": "r²SCAN", "starting_structure": "a calculated one from the Open Quantum Materials Database"}, "values": {"magnetic_order": "antiferromagnetic", "kind_of_order_is_decided_in_this_method": true, "net_moment_μB_per_formula_unit": 0.0, "site_moments_μB": {"Cr": [2.79, -2.79], "S2": [0.03, -0.03]}, "list_of_orders": [{"order": "the ground state's order (spins opposed in none of the Cr–Cr pairs at 3.58 Å, all at 4.71 Å and none at 7.54 Å)", "energy_meV_per_magnetic_atom": -6.4}, {"order": "spins opposed in none of the Cr–Cr pairs at 3.58 Å, all at 4.71 Å and all at 7.54 Å", "energy_meV_per_magnetic_atom": -6.4}, {"order": "spins opposed in none of the Cr–Cr pairs at 3.58 Å, half at 4.71 Å and none at 7.54 Å", "energy_meV_per_magnetic_atom": -1.5}, {"order": "spins opposed in none of the Cr–Cr pairs at 3.58 Å, half at 4.71 Å and all at 7.54 Å", "energy_meV_per_magnetic_atom": -1.4}, {"order": "parallel spins", "energy_meV_per_magnetic_atom": 0}]}, "ground_state": {"method": "r²SCAN", "program": "dft", "energy_above_hull_meV_per_atom": 0}, "notes_on_the_results": {"notes": ["By their coarse meshes of k-points, the list's energies can be several meV off.", "Spins are parallel out to 3.58 Å, and opposed in all of the Cr–Cr pairs at 4.71 Å and in all at 5.91 Å. The spins form alternating (001) layers, 4.7 Å apart. The pairs that S bridges at over 140° are Cr–S–Cr at 4.71 Å (145°), all opposed.", "This is the lowest state found from 11 collinear starts. The list's distances and energies, per Cr, are from rougher runs with fewer k-points, on the structure relaxed from parallel spins. With the full k-points, and relaxed only where that promised a gain, this state lies 6.3 meV per Cr below parallel spins. Relaxing this order promised next to no gain, so its structure is the one to which the parallel start relaxed. The list leaves out further states, from +0.1 up.", "Without a U, the gap in r²SCAN of a compound with moments on an open d shell can be several times too narrow."]}}